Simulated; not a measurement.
{"formula": "AgPdSe3", "space_group": "C2/m", "property": "plasma frequency and Fermi velocity", "method": {"name": "r²SCAN", "program": "The DFT code and BoltzTraP2 26.3.1", "known_error": "In our tests on 28 metals, its plasma frequencies missed the measured ones by 13% in the median and were mostly too high, most of all in the magnets Fe and FeSn, at 1.7 and 2.6 times the measured."}, "notes": ["BoltzTraP2 interpolated the bands from 276 irreducible k-points. The sums over the Fermi surface are at 300 K, without spin–orbit coupling. The plasma frequency is Drude's, unscreened. All electrons are taken to have one mean free path λ, which isn't calculated. Correlations that make electrons heavier are left out."], "structure": {"cell": {"a": 6.96, "b": 12.258, "c": 5.915, "beta": 119.73}, "sites": [["Ag", "4i", 0.1237, 0, 0.2871], ["Pd", "4g", 0, 0.3329, 0], ["Se", "4i", 0.4841, 0, 0.2381], ["Se", "8j", 0.0784, 0.1877, 0.7383]], "relaxed_in": "r²SCAN", "starting_structure": "a calculated one from the Alexandria database"}, "values": {"plasma_frequency_eV": 2.71, "rms_fermi_velocity_1e5_m_per_s": 4.21, "resistivity_times_mean_free_path_1e-16_ohm_m2": 29.8, "lowest_plasma_frequency_eV": 1.23, "highest_plasma_frequency_eV": 3.5, "resistivity_times_mean_free_path_along_best_axis_1e-16_ohm_m2": 18.2, "resistivity_times_mean_free_path_along_worst_axis_1e-16_ohm_m2": 111}, "ground_state": {"method": "r²SCAN", "program": "dft", "energy_above_hull_meV_per_atom": 60, "magnetic_order": "none"}, "notes_on_the_results": {"notes": ["The plasma frequency is 3.50 eV at 12° from the normal to the ab plane, 2.88 at 12° from a and 1.23 along b, with a root mean square of 2.71. On their own k-mesh, these sums have 0.35 states per eV and atom at the Fermi level.", "The resistivity times λ is 18.2 × 10⁻¹⁶ Ω m² at 19° from the normal to the ab plane, 27.4 at 19° from a and 111 along b, with a harmonic mean of 29.8."]}, "run_times": {"this_property": ["r²SCAN single point with band energies, 3 runs (10 atoms, 252 k-points): from 14 s (bands at 107 k-points) to 29 s (bands at 320 k-points) on 16 vCPUs (AMD EPYC), summing to 61 s.", "BoltzTraP2, band interpolation and Boltzmann transport, 2 runs (10 atoms, 5 bands): 4 s (107 irreducible k-points) and 4 s (276 irreducible k-points) on 4 vCPUs (AMD EPYC).", "Together these used 17 vCPU-minutes."]}}